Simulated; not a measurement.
{"formula": "Cu2RhSe4", "space_group": "P2/m", "property": "electric field gradients and quadrupole couplings", "method": {"name": "r²SCAN", "program": "dft", "known_error": "In our tests on 74 crystals, 83 quadrupole couplings of various elements lay typically 10% from the measured ones, and within 25% four times in five, though small ones can be far off."}, "notes": ["The gradients are for atoms at rest. Vzz is the tensor's principal value of largest size. A coupling is the size of eQVzz/h, for the isotope's tabulated quadrupole moment Q (Stone, IAEA, INDC(NDS)-0833, 2021). A site's number counts its element's sites in the structure's order."], "caution": "Some of these results are doubtful; see the notes after them.", "values": {"sites": {"Cu": {"Vzz_1e21_V_per_m2": 4.53, "asymmetry": 0.26, "Vzz_axis": "towards a neighbouring Se", "isotope": "63Cu", "quadrupole_coupling_size_MHz": 24.1, "highest_NQR_line_MHz": 12.2}, "Rh": {"Vzz_1e21_V_per_m2": -1.82, "asymmetry": 0.55}, "Se1": {"Vzz_1e21_V_per_m2": -13.6, "asymmetry": 0.82}, "Se2": {"Vzz_1e21_V_per_m2": 37.3, "asymmetry": 0.29}}}, "structure": {"cell": {"a": 5.986, "b": 3.852, "c": 6.34, "beta": 113.62}, "sites": [["Cu", "2m", 0.3395, 0, 0.624], ["Rh", "1b", 0, 0.5, 0], ["Se", "2m", 0.0113, 0, 0.2571], ["Se", "2n", 0.4463, 0.5, 0.168]], "relaxed_in": "r²SCAN", "starting_structure": "a calculated one from the Alexandria database"}, "ground_state": {"method": "r²SCAN", "program": "dft", "energy_above_hull_meV_per_atom": 27, "magnetic_order": "none"}, "notes_on_the_results": {"notes": ["By Löwdin's projections, Cu's d orbitals hold 9.71 electrons, and dxy + dx²−y² − (dxz + dyz)/2 − dz² is +0.02, with z along the axis of Vzz. These counts move charge from anions to cations, so they compare only between sites with like neighbours, and to about 0.03 electron. A positive imbalance makes Vzz more positive, but uneven p orbitals, which aren't counted, often outweigh it.", "At Rh, Se1 and Se2, a coarser mesh of k-points may change the gradient by up to a quarter, or by 0.04 × 10²¹ V/m² where it is small.", "Where the asymmetry is near 1, Vzz's sign and axis say little."]}, "run_times": {"this_property": ["r²SCAN single point with electric field gradients, 2 runs (7 atoms): 22 s (1,440 k-points) and 31 s (2,904 k-points) on 16 vCPUs (AMD EPYC).", "r²SCAN single point (7 atoms, 700 k-points): 17 s on 16 vCPUs (AMD EPYC).", "Together these used 19 vCPU-minutes."]}}